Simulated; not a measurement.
{"formula": "CsGd2F7", "space_group": "Cmmm", "property": "altermagnetism and spin splitting", "method": {"name": "r²SCAN", "program": "dft", "known_error": "Its classing of a given order agreed with a second analysis for all 137 antiferromagnets in our tests, so it is as sure as the calculated order and structure."}, "notes": ["These values belong to the calculated collinear order, which may well not be the real one, and another order would have others.", "The remaining notes are on the crystal's structure and ground state.", "The gap of a halide in r²SCAN is typically 25 to 35% too narrow, by our tests.", "r²SCAN can choose the wrong magnetic order, or give one to a crystal that really has none."], "caution": "The crystal's structure or ground state is in some doubt; see the notes after the results.", "structure": {"cell": {"a": 7.139, "b": 11.686, "c": 4.47}, "sites": [["Cs", "2a", 0, 0, 0], ["Gd", "4j", 0, 0.3077, 0.5], ["F", "2c", 0.5, 0, 0.5], ["F", "4i", 0, 0.2949, 0], ["F", "8q", 0.1889, 0.1475, 0.5]], "relaxed_in": "r²SCAN", "starting_structure": "a calculated one, made by putting other elements into a structure from the Materials Project or the Crystallography Open Database and relaxing it with the learned potential PET-OMat"}, "values": {"is_altermagnet": false, "largest_spin_moment_within_a_sphere_μB": 6.85}, "ground_state": {"method": "r²SCAN", "program": "dft", "energy_above_hull_meV_per_atom": 27, "magnetic_order": "antiferromagnetic", "kind_of_order_is_decided_in_this_method": false}, "notes_on_the_results": {"notes": ["In the calculated order, spins are parallel out to 3.82 Å, and opposed in all of the Gd–Gd pairs at 4.47 Å and in all at 4.50 Å. The real crystal's pattern can be another.", "It isn't an altermagnet, since a translation takes one spin's atoms to the other's, which makes the two spins' bands the same at every k-point. None of the orders that were searched is one.", "The remaining notes are on the crystal's structure and ground state.", "The magnetic order is undecided, since the lowest states are too close to rank with confidence.", "The gap depends on the order: in r²SCAN and on the same k-points, another state, with a net moment of 14.0 μB per formula unit, has a gap that is 0.11 eV narrower."]}}